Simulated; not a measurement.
{"formula": "CdZnSe2", "space_group": "P3m1", "property": "point defect", "of": {"defect": "interstitial H"}, "method": {"name": "DD-RSH-CAM supercell at one k-point, with the atoms held where r²SCAN+rVV10 left them after a search in PBEsol, and corrected for its size", "program": "VASP 6.6.1, with our DFT code for the band gap and the permittivities, and pydefect 0.10.1 for the correction", "known_error": "Hydrogen's levels were 0.13 eV from measured ones on average in eight semiconductors."}, "notes": ["Charges from +1 to −1 were calculated, in a supercell of 48 atoms whose images lie 10.7 Å apart. There, at one mean-value k-point, away from Γ, VASP relaxed twelve defect structures with PBEsol, and then, with r²SCAN+rVV10, the best at each charge that the defect held. A relaxation stops, often at its first step in the second functional, once it is predicted to gain under 4 meV more in the first or 8 meV in the second, and that gain is counted. One that runs out of steps may have up to 50 meV left. The size correction (after Kumagai and Oba) uses a static permittivity of 9.5 to 9.7 by axis.", "VASP then ran DD-RSH-CAM on four of the defect's structures and on the perfect cell, with the atoms held. Those are the states that were stable in r²SCAN or might become so, and the hybrid hasn't tested any other charge. The valence-band top is the perfect cell's highest level, moved by r²SCAN's step from its k-point to the true top, and the gap of 2.3 eV is DD-RSH-CAM's by our DFT code. DD-RSH-CAM's share of exact exchange falls from 100% at short range to 16% at long range, which is the inverse of the crystal's electronic permittivity, and is half way between at 0.4 Å.", "Only its likeliest places were calculated, so a lower one may have been missed. Only the nearest neighbours are listed, so longer bonds may be left out.", "The remaining notes are on the crystal's structure and ground state.", "The gap in r²SCAN+rVV10 is typically 20 to 30% too narrow, by our tests."], "values": {"host_band_gap_eV": 2.31, "stable_charges": [1, -1], "transition_levels": [{"charges": "+1/-1", "above_valence_band_eV": 1.92, "below_conduction_band_eV": 0.39}]}, "structure": {"cell": {"a": 4.13, "c": 6.857}, "sites": [["Cd", "1a", 0, 0, 0], ["Zn", "1b", "1/3", "2/3", 0.492], ["Se", "1a", 0, 0, 0.3836], ["Se", "1b", "1/3", "2/3", 0.8476]], "relaxed_in": "r²SCAN+rVV10", "starting_structure": "a calculated one from the Open Quantum Materials Database"}, "ground_state": {"method": "r²SCAN+rVV10", "program": "our DFT code", "energy_above_hull_meV_per_atom": 29, "magnetic_order": "none"}, "notes_on_the_results": {"notes": ["As the Fermi level rises through the gap, the defect's charge goes from +1 to −1. (+1/−1) lies 1.92 eV above the valence-band top and 0.39 eV below the conduction-band bottom. It takes more than one electron at once (negative U), and there the charge 0 lies 0.37 eV higher by a hydrogen-like estimate.", "Counting from the valence-band top, the study from r²SCAN+rVV10's energies, in HSE06's gap of 1.8 eV, has (+1/−1) at 1.39 eV. That puts (+1/−1) 0.36 eV below HSE06's conduction-band bottom.", "At a charge of +1, it has 1 Se at 1.45 Å, and one Zn atom has moved 0.8 Å away from it. At a charge of −1, it has 2 Zn at 1.63 to 1.76 Å, and one Zn atom has moved 0.9 Å towards it.", "The remaining notes are on the crystal's structure and ground state.", "Another structure of this formula, one built by analogy in space group I-42d, lies 25 meV per atom below the crystal."]}, "run_times": {"this_property": ["Our DFT code, r²SCAN DFPT permittivity and Born charges with their ground state (4 atoms, 288 k-points, 1,125-point k-mesh for the density and further k-points of its own for the field's response): 1.7 min on 4 vCPUs (AMD EPYC).", "Our DFT code, RPA@r²SCAN dielectric matrix at one q-point with its ground state (4 atoms, 9 k-points, 909 empty bands, 150 eV screening cutoff): 12 s on 16 vCPUs (Intel Xeon).", "Our DFT code, DD-RSH-CAM single point (4 atoms, 196 k-points): 39 s on 16 vCPUs (Intel Xeon).", "Our DFT code, r²SCAN single point, 2 runs (4 atoms): 5 s (144 k-points) and 8 s (450 k-points) on 4 vCPUs (AMD EPYC).", "Our DFT code, r²SCAN single point with band energies, 2 runs (4 atoms, 144 k-points): 7 s (bands at 4 k-points) and 10 s (bands at 82 k-points) on 4 vCPUs (AMD EPYC).", "Our DFT code, HSE06 single point (4 atoms, 196 k-points): 22 s on 16 vCPUs (Intel Xeon).", "Our DFT code, r²SCAN single point with band energies (4 atoms, 240 k-points, bands at 4 k-points): 9 s on 4 vCPUs (Intel Xeon).", "Our DFT code, r²SCAN DFPT Γ-point phonons, permittivity and Born charges with their ground state (4 atoms, 288 k-points, 648-point k-mesh for the density and further k-points of its own for the field's response): 41 s on 16 vCPUs (Intel Xeon).", "pydefect, finite-size charge corrections, 17 runs: 2 to 3 s each on 4 vCPUs, summing to 39 s.", "Its runs, timed or not, include those on the perfect crystal, and the semilocal search for the defect's structures."]}}